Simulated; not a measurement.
{"formula": "K3TaO4", "space_group": "I-42m", "property": "refractive index and optical absorption", "method": {"name": "r²SCAN by independent particles, moved to HSE06's gap, without excitons, local fields, phonons or spin–orbit coupling", "program": "dft", "known_error": "In our tests on 54 crystals with direct gaps over 1.2 eV, it missed the refractive index measured below the gap by 3% on average, while Abbe numbers were about a quarter too high, and absorption near the edge was often only half the measured."}, "notes": ["The onsets share the error of HSE06's gap. In our tests on 35 oxides of early transition metals to which it gave over 4 eV, HSE06's gap was always wider than the measured one, mostly an edge of absorption, by 1.0 eV on average.", "The remaining notes are on the crystal's structure and ground state.", "In a wide-gap oxide of Ti, V, Nb, Ta, Mo or W, the gap in r²SCAN is typically 0 to 15% below the measured edge of absorption, by our tests."], "caution": "The crystal's structure or ground state is in some doubt; see the notes after the results.", "values": {"refractive_index_at_long_wavelengths": 1.6, "electronic_permittivity": 2.55, "refractive_index_at_589_nm": 1.62, "birefringence_at_long_wavelengths": 0.002, "birefringence_at_589_nm": 0.002, "abbe_number": 44, "onset_of_direct_absorption_at_1_per_μm_eV": 5.75, "onset_above_band_gap_eV": 0.77, "onset_of_direct_absorption_at_10_per_μm_eV": 7.13, "direct_absorption_at_589_nm_per_μm": 0, "efficiency_of_an_ideal_solar_cell_0.5_μm_thick_by_direct_absorption_percent": 0.0}, "structure": {"cell": {"a": 5.686, "c": 10.727}, "sites": [["K", "2a", 0, 0, 0], ["K", "4d", 0, 0.5, 0.25], ["Ta", "2b", 0, 0, 0.5], ["O", "8i", 0.1894, 0.1894, 0.4005]], "relaxed_in": "r²SCAN", "starting_structure": "a calculated one from the Open Quantum Materials Database"}, "ground_state": {"method": "r²SCAN", "program": "dft", "energy_above_hull_meV_per_atom": 49, "magnetic_order": "none"}, "notes_on_the_results": {"notes": ["Every transition is moved up by 1.00 eV, which makes the least direct gap 5.03 eV, as in HSE06. The band gap in HSE06 is 4.98 eV, and without phonons nothing is absorbed between the two.", "The transition across r²SCAN's least direct gap, at Γ, is forbidden or nearly so: its Kane energy 2|p|²/m is under 0.01 eV. The first transition at that point whose mean Kane energy is 1 eV or more lies 2.07 eV higher.", "Direct absorption that is under 1 per μm, but can still matter in a thick piece, begins at the least direct gap of 5.03 eV.", "Some polarisation reaches 1 per μm at 5.68 eV, and at 5.77 eV all of them do, a spread of 0.09 eV. By axis, it is first reached at 5.68 eV across c and 5.77 eV along c.", "Up to 12 eV, the mean ε₂, smoothed by 0.1 eV, has peaks of 6.5 at 8.2 eV, 3.7 at 9.4 eV, 2.7 at 10.2 eV and 2.6 at 11.2 eV.", "The remaining notes are on the crystal's structure and ground state.", "The crystal lies 49 meV per atom above another structure of this formula, one built by analogy with a form of K₃BiO₄, in space group P-1."]}, "run_times": {"this_property": ["HSE06 single point with band energies (8 atoms, 32 k-points, bands at 2 k-points): 10 s on 16 vCPUs (Intel Xeon).", "r²SCAN single point with independent-particle optics (8 atoms, 5×5×5 k-mesh, 71 bands, k·p interpolation between the k-points): 37 s on 4 vCPUs (Intel Xeon).", "r²SCAN single point with independent-particle optics (8 atoms, 5×5×5 k-mesh, 1 k-point for the optics, 23 empty bands): 14 s on 4 vCPUs (Intel Xeon).", "Together these used 6.1 vCPU-minutes."]}}